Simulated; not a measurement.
{"formula": "Bi4SnS7", "space_group": "P-3m1", "property": "spin–orbit splittings at the band edges", "method": {"name": "r²SCAN with spin–orbit coupling", "program": "dft", "known_error": "In our tests on 11 semiconductors with no atom heavier than tellurium, r²SCAN's split-off energies were typically 5% under the measured ones (in Carrier and Wei, arXiv:cond-mat/0403409), while its gaps are usually too narrow, and its spin splittings have had only one test against measurement (Sakano et al., arXiv:1205.3005)."}, "notes": ["The bands, and so the gap, were made self-consistent with spin–orbit coupling, with no atom moved.", "The crystal has an inversion, which with time reversal keeps every level twofold, so no band's spins are split.", "Coordinates of k are in the reciprocal axes of the conventional cell.", "The remaining notes are on the crystal's structure and ground state.", "The ground state's two gaps alone don't show whether spin–orbit coupling has inverted the bands.", "Without spin–orbit coupling, the gap in r²SCAN+rVV10 of a compound of Pb, Bi or Po can be far wider than the real one, as it is in PbTe and Bi₂Te₃.", "With spin–orbit coupling a gap in r²SCAN+rVV10 is usually too narrow, unless the bands are inverted, so it needn't be nearer the real one than the gap without."], "caution": "Some of these results are doubtful; see the notes after them.", "values": {"r²SCAN_gap_without_the_coupling_eV": 0.82, "r²SCAN_gap_with_the_coupling_eV": 0.26, "valence_top_at": "near k = (0.33, 0, 0.25)", "conduction_bottom_at": "A", "valence_spin_splitting_meV": 0, "valence_spin_splitting_coefficient_α_eV_Å": 0, "conduction_spin_splitting_meV": 0, "conduction_spin_splitting_coefficient_α_eV_Å": 0}, "structure": {"cell": {"a": 4.027, "c": 22.076}, "sites": [["Bi", "2d", "1/3", "2/3", 0.1619], ["Bi", "2d", "1/3", "2/3", 0.4158], ["Sn", "1a", 0, 0, 0], ["S", "1b", 0, 0, 0.5], ["S", "2c", 0, 0, 0.2261], ["S", "2d", "1/3", "2/3", 0.6489], ["S", "2d", "1/3", "2/3", 0.9234]], "relaxed_in": "r²SCAN+rVV10", "starting_structure": "a calculated one, made by putting other elements into a structure from the Materials Project or the Crystallography Open Database and relaxing it with the learned potential PET-OMat"}, "ground_state": {"method": "r²SCAN+rVV10", "program": "dft", "energy_above_hull_meV_per_atom": 42, "magnetic_order": "none"}, "notes_on_the_results": {"notes": ["In so narrow a gap the coupling may have inverted the bands, which this calculation doesn't check.", "Without the coupling, neither edge is a threefold level that lies clear of the other bands, so no split-off energy is given.", "The remaining notes are on the crystal's structure and ground state.", "Another structure of this formula, one built by analogy with a form of SnSb₄S₇, in space group P2_1/m, lies 16 meV per atom below the crystal."]}, "run_times": {"this_property": ["r²SCAN single point, 2 runs (12 atoms): 9 s (36 k-points) and 13 s (162 k-points) on 4 vCPUs (AMD EPYC).", "r²SCAN single point with band energies (12 atoms, 144 k-points, bands at 72 k-points): 9 s on 16 vCPUs (Intel Xeon).", "r²SCAN single point with band energies (12 atoms, 144 k-points, bands at 31 k-points): 21 s on 4 vCPUs (AMD EPYC).", "r²SCAN+SOC single point with band energies (12 atoms, 98 k-points, with a search for the band edges over many further k-points): 16 s on 16 vCPUs (AMD EPYC).", "Together these used 9.5 vCPU-minutes."]}}